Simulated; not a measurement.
{"formula": "Mn3ZnN", "space_group": "Pm-3m", "property": "optical response and colour of a metal", "method": {"name": "r²SCAN", "program": "dft", "known_error": "In our tests on 21 metals, its reflectance near 633 nm missed the measured one by 4 percentage points in the median, but by 19 to 28 in copper, TiN and AuAl₂, and in an earlier test by 38 in VN."}, "notes": ["The spectrum is that of independent particles, without local fields or spin–orbit coupling. The free electrons' damping isn't calculated, but taken as 0.1 eV. The transitions between bands are smeared by 0.1 eV, and their lifetimes, which would smooth peaks and dips, are left out.", "A reflectance is a flat surface's at normal incidence, and the colour is that of its mirror reflection in daylight. They and ε are means over polarisations. The film is free-standing and has that mean ε, and the sunlight is AM1.5G. The sphere is far smaller than the wavelength, and a value for a range is a mean over photon energy.", "These are the figures of the magnetic order that is given, and can change much with that order. The plasma energy and colour can be far off if the moments are false. Its magnetic order, with its orbitals, has less symmetry than the structure, and so adds to any difference between polarisations. Domains, or warmth, would average that part out.", "The lowest plasmon is taken as the first energy at which ε₁ rises through zero with an ε₂ under 2, or under 5 if that zero is sharp. The strongest peak of energy loss can lie far higher. Over 8 eV ε₁ often grazes zero, so the plasmon can be many eV wide, and another zero could have counted. Its energy hasn't been tested against measurement.", "The remaining notes are on the crystal's structure and ground state.", "r²SCAN can give a metal moments that are too large, or that the real one lacks, and can choose the wrong order.", "r²SCAN's large moments on Mn made several metals' volumes over 5% too large in our tests."], "caution": "The crystal's structure or ground state is in some doubt; see the notes after the results.", "structure": {"cell": {"a": 3.942}, "sites": [["Mn", "3c", 0, 0.5, 0.5], ["Zn", "1a", 0, 0, 0], ["N", "1b", 0.5, 0.5, 0.5]], "relaxed_in": "r²SCAN", "starting_structure": "a measured one from the Crystallography Open Database"}, "values": {"unscreened_plasma_energy_of_free_electrons_eV": 1.98, "lowest_plasmon_eV": 14.4, "interband_onset_eV": null, "reflectance_percent": {"450 nm": 44, "550 nm": 47, "633 nm": 52, "650 nm": 52}, "permittivity_at_633_nm": {"ε1": 3.3, "ε2": 20}, "interband_ε2": {"0.5 eV": 52, "0.75 eV": 31, "1 eV": 26, "1.25 eV": 24, "1.5 eV": 18, "2 eV": 20, "3 eV": 11, "5 eV": 8.8}, "colour_CIELAB": {"L*": 75, "a*": 1, "b*": 4, "C*": 5}, "sunlight_absorbed_by_an_opaque_piece_percent": 50, "daylight_through_a_10_nm_film_percent": 27, "width_of_hyperbolic_range_eV": null, "absorption_of_a_small_sphere_in_water_um2_per_um3": {"400 to 700 nm": 16, "700 to 1350 nm": 5.4}, "mean_interband_ε2_from_800_to_2500_nm": 28}, "ground_state": {"method": "r²SCAN", "program": "dft", "energy_above_hull_meV_per_atom": 0, "magnetic_order": "antiferromagnetic"}, "notes_on_the_results": {"notes": ["The free electrons' plasma energy is 1.98 eV (2.0 at 35° from a, 2.0 at 45° from b and 1.9 at 55° from a). The mean ε₁ first rises through zero at 0.22 eV, but with an ε₂ of 99 that is too damped to count as a plasmon. The lowest zero that is sharp, or has little loss, is the plasmon at 14.40 eV.", "The mean ε₂ of the transitions between bands is already over 1 at 0.3 eV, the lowest energy that is looked at, so no onset is given. A clear window, in which it stays under 1 just above the plasmon, is looked for only where the plasmon lies under 5 eV.", "At 633 nm, by axis, ε is −0.79 + 19i at 55° from a, 5.3 + 21i at 35° from c and 5.3 + 21i at 44° from a. Depending on the polarisation, the reflectance runs from 51 to 54%, a contrast of 2 points by the unrounded values.", "The absorption of a small sphere of it in water has no strong, clear peak between 0.5 and 5 eV, but rises to 56 μm² per μm³ by 5 eV. The sphere's plasmon needs ε₁ near −3.5 and a small ε₂.", "From 4.41 eV to 4.74 eV, ε₁ is negative for one polarisation and positive for another, and that is the widest of several such stretches. But to count as hyperbolic it has to be larger in size than ε₂ in both, and no such range is 0.05 eV wide. Within that stretch it comes nearest at 4.59 eV, where ε is −0.53 + 10i at 55° from a and 0.51 + 9.5i at 45° from b.", "The order of its spins splits polarisations that the structure makes alike, so its contrast between polarisations and any hyperbolic range may owe something to that order, and aren't given as values.", "The remaining notes are on the crystal's structure and ground state.", "In its magnetic order, a distortion strains the crystal by up to 1.1% and shifts atoms by up to 0.04 Å, which is averaged out in the structure that is given."]}, "run_times": {"this_property": ["r²SCAN single point with independent-particle optics (20 atoms, 512 k-points, 139 empty bands, spin-polarised): 2.3 h on 16 vCPUs (AMD EPYC)."]}}